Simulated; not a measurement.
{"formula": "CaSc2TiO6", "space_group": "R3", "property": "surface energy and band edges", "of": {"face": "(0 1 -1 5)", "terminations": ["O, with Ca at 0.10 Å beneath it as cut", "O, with ScTiO at 0.44 Å beneath it as cut"]}, "method": {"name": "r²SCAN on a slab", "program": "dft"}, "notes": ["The cut breaks 10.3 Sc–O (2.11 to 2.21 Å), 6.2 Ca–O (2.24 to 2.49 Å) and 4.1 Ti–O (2.05 Å) bonds per nm², for the two new faces together.", "The slab's two sides differ, so its energy and stress are their means, and any pair of numbers is in the order of the terminations.", "The slab is bare and stoichiometric. A learned potential (PET-OMat) chose its cut.", "The remaining notes are on the crystal's structure and ground state.", "In a wide-gap oxide of Ti, V, Nb, Ta, Mo or W, the gap in r²SCAN is typically 0 to 15% below the measured edge of absorption, by our tests."], "caution": "Some of these results are doubtful; see the notes after them.", "values": {"mean_surface_energy_J_per_m2": null, "ionisation_energy_eV": null, "electron_affinity_eV": null}, "structure": {"cell": {"a": 5.356, "c": 14.302}, "sites": [["Ca", "3a", 0, 0, 0], ["Sc", "3a", 0, 0, 0.2195], ["Sc", "3a", 0, 0, 0.7236], ["Ti", "3a", 0, 0, 0.5177], ["O", "9b", 0.0182, 0.3345, 0.1246], ["O", "9b", 0.0786, 0.7088, 0.2828]], "relaxed_in": "r²SCAN", "starting_structure": "a calculated one from the Alexandria database", "slab": {"atoms": 80, "thickness_A": 19.5, "surface_cell": {"a": 5.36, "b": 9.47, "gamma": 73.6}}}, "ground_state": {"method": "r²SCAN", "program": "dft", "energy_above_hull_meV_per_atom": 74, "magnetic_order": "none"}, "notes_on_the_results": {"notes": ["As cut, the slab has an electric field inside, from a polar cut or from charge that passes between its sides, and it wasn't relaxed. Another termination of this face needn't have one. Such a field tilts a slab's levels, and makes its energy depend on its thickness. So its figures are unreliable, and none is given as a value."], "on_the_method": {"known_error": "None applies, since it gives no value."}}, "run_times": {"this_property": ["The learned potential PET-OMat, first guess at the structure, which DFT may not use (10 atoms): 16 s on 4 vCPUs (AMD EPYC).", "The learned potential PET-OMat, screening and relaxations of candidate slabs, 6 runs (at most 128 atoms): from 1.9 min (1 face) to 7.3 min (14 faces) on 16 vCPUs (AMD EPYC), summing to 20 min.", "r²SCAN single point, 19 runs: from 17 s (60 atoms, 12 k-points, cell with vacuum) to 4.9 min (80 atoms, 66 k-points, cell with vacuum) on 16 vCPUs, summing to 31 min.", "r²SCAN single point, 6 runs (10 atoms): from 13 s (108 k-points) to 29 s (112 k-points) on 4 vCPUs (Intel Xeon), summing to 1.9 min.", "r²SCAN relaxation in a fixed cell, 2 runs (9 k-points, cell with vacuum): 38 s (40 atoms, 6 steps) and 52 s (60 atoms, 7 steps) on 16 vCPUs (Intel Xeon).", "r²SCAN single point with band energies (60 atoms, 12 k-points, bands at 29 k-points, cell with vacuum): 2.3 min on 16 vCPUs (Intel Xeon).", "r²SCAN single point with band energies, 2 runs (10 atoms, bands at 1 k-point): 8 s (4×4×4 k-mesh) and 12 s (50 k-points) on 4 vCPUs (Intel Xeon).", "HSE06 single point with band energies (10 atoms, 50 k-points, bands at 3 k-points): 22 s on 16 vCPUs (Intel Xeon).", "HSE06 single point (40 atoms, 6 k-points, cell with vacuum): 71 s on 16 vCPUs (Intel Xeon).", "Together these used 15 vCPU-hours.", "These runs were for 7 cuts of its faces together."]}}